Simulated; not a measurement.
{"formula": "MoSeS", "space_group": "P-3m1", "property": "point defect", "of": {"defect": "Re on Mo's site"}, "method": {"name": "HSE06 supercell at one k-point, with the atoms held where r²SCAN+rVV10 left them after a search in PBEsol, and corrected for its size", "program": "VASP 6.6.1, with our DFT code for the band gap and the permittivities, and pydefect 0.10.1 for the correction", "known_error": "Twenty donors' levels were 0.13 eV from measured ones on average, but the eight deeper than 0.1 eV were 0.3 off and the worst 1.2."}, "notes": ["Charges from +3 to −1 were calculated, in a supercell of 54 atoms whose images lie 9.7 Å apart. There, at one mean-value k-point, away from Γ, VASP relaxed 18 defect structures with PBEsol, and then, with r²SCAN+rVV10, the best at each charge that the defect held. A relaxation stops, often at its first step in the second functional, once it is predicted to gain under 4 meV more in the first or 8 meV in the second, and that gain is counted. One that runs out of steps may have up to 50 meV left. The size correction (after Kumagai and Oba) uses a static permittivity of 6.1 to 15.8 by axis.", "VASP then ran HSE06 on four of the defect's structures and on the perfect cell, with the atoms held. Those are the states that were stable in r²SCAN or might become so, with any other spin that lay lowest in PBEsol but that neither of the two could hold, and the hybrid hasn't tested any other charge. The valence-band top is the perfect cell's highest level, moved by r²SCAN's step from its k-point to the true top, and the gap of 1.3 eV is HSE06's by our DFT code.", "Spin–orbit coupling is left out, though it is strong in the 5d shell of Re, so any level or spin that involves that shell is less sure."], "caution": "Some of these results are doubtful; see the notes after them.", "structure": {"cell": {"a": 3.241, "c": 12.871}, "sites": [["Mo", "2c", 0, 0, 0.2375], ["Se", "2d", "1/3", "2/3", 0.3688], ["S", "2d", "1/3", "2/3", 0.1193]], "relaxed_in": "r²SCAN+rVV10", "starting_structure": "a calculated one from the Materials Project"}, "values": {"stable_charges": null, "transition_levels": null}, "ground_state": {"method": "r²SCAN+rVV10", "program": "our DFT code", "energy_above_hull_meV_per_atom": 16, "magnetic_order": "none"}, "notes_on_the_results": {"notes": ["Its levels in HSE06 aren't settled, since not every run finished soundly.", "Counting from the valence-band top, the study from r²SCAN+rVV10's energies, in the same gap, has (+1/0) at 0.80 eV; (0/−1) unsettled at 1.25 eV. That study's energy at a charge of 0 isn't plain r²SCAN's, whose self-interaction tends to spread a carrier. The trapped electron's energy is taken from its orbital, as calculated in the same structure without that carrier. Not all of that study's levels are settled.", "These further numbers aren't settled. By HSE06's own states, at +1, 0 and −1, (+1/0) lies 0.49 eV below the conduction-band bottom.", "The remaining notes are on the crystal's structure and ground state.", "At its size, the gap in r²SCAN+rVV10 is typically 20 to 40% too narrow, by our tests, and can be under half the real one."]}, "run_times": {"this_property": ["Our DFT code, r²SCAN single point, 2 runs (6 atoms): 4 s (98 k-points) and 16 s (432 k-points) on 4 vCPUs.", "Our DFT code, r²SCAN single point with band energies, 4 runs (6 atoms, 225 k-points): from 3 s (bands at 21 k-points) to 8 s (bands at 31 k-points) on 4 vCPUs, summing to 25 s.", "Our DFT code, HSE06 single point with band energies (6 atoms, 225 k-points, bands at 3 k-points): 1.7 min on 16 vCPUs (Intel Xeon).", "Our DFT code, HSE06 single point (6 atoms, 225 k-points): 18 s on 16 vCPUs (AMD EPYC).", "Our DFT code, r²SCAN DFPT Γ-point phonons, permittivity and Born charges with their ground state (6 atoms, 225 k-points, further k-points of its own for the field's response): 49 s on 4 vCPUs (Intel Xeon 6975P-C).", "pydefect, finite-size charge corrections, 24 runs: 2 to 3 s each on 4 vCPUs, summing to 69 s.", "Its runs, timed or not, include those on the perfect crystal, and the semilocal search for the defect's structures."]}}